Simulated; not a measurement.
{"formula": "YNiIn2", "space_group": "Cmcm", "property": "orbital make-up of the electronic states", "method": {"name": "r²SCAN, with Löwdin's projections of the states", "program": "our DFT code", "known_error": "In our tests on 61 crystals, our DFT code and VASP agreed within 0.05 eV on a centre and 1 point on a share nine times in ten, but another choice of orbitals often changes a share by 10 to 60% of itself, and typically moves a centre by 0.1 eV, or by 0.3 for an early metal's d and 0.7 for a metal's p."}, "notes": ["Our DFT code projects the states on free atoms' orbitals, made orthogonal by Löwdin's method, and our own script averages over energy, so counts and shares are approximate.", "A shell's centre is the mean energy of the middle 80% of its filled states, over all its element's atoms, and its marks are the means around their 10% and 90% points. Its count includes its share of the bonds, so a formally empty shell has one too.", "Energies are from the Fermi level, and states are counted down to −12 eV, or −17 for Y 4d, In 5s and In 5p. A shell may have gaps between its marks, so its centre is a mean and needn't be a level. Weight in a distant band can pull a mark far out, and the centre too.", "Densities of states are of both spins, and are converged to about 5%, except beside narrow peaks and in dips. Those at the Fermi level are averaged over about 0.1 eV, so beside a steep edge they take in its tail.", "The rest of the states lies in shells that aren't named, such as most elements' outer s, or in no orbital, as between the atoms. Most metals' empty p shells aren't projected on, so their neighbours' counts and shares take in part of that weight.", "The d shell of Y is wide enough to take in part of the neighbours' states, so its weight in the filled states and at the Fermi level can be too high.", "These states are calculated without spin–orbit coupling, which would split In 5p."], "values": {"filled_shells": {"Y 4d": {"electrons_per_atom": 2.1, "centre_eV": -2.18, "lower_mark_eV": -6.1, "upper_mark_eV": -0.3}, "Ni 3d": {"electrons_per_atom": 8.9, "centre_eV": -1.7, "lower_mark_eV": -2.6, "upper_mark_eV": -1.0}, "In 5s": {"electrons_per_atom": 1.1, "centre_eV": -6.02, "lower_mark_eV": -8.5, "upper_mark_eV": -2.3}, "In 5p": {"electrons_per_atom": 2.3, "centre_eV": -2.85, "lower_mark_eV": -6.7, "upper_mark_eV": -0.6}}, "states_at_the_fermi_level_per_eV_per_atom": 0.41, "mean_states_per_eV_per_atom_in_ranges_from_the_fermi_level": {"−1.5 to 0 eV": 0.88, "−0.3 to 0 eV": 0.53, "0 to 0.3 eV": 0.33, "0 to 1.5 eV": 0.46}, "shares_at_the_fermi_level_percent": {"Y 4d": 40, "In 5p": 31, "Ni 3d": 19, "In 5s": 3, "the rest": 7}, "states_at_the_fermi_level_per_eV_per_atom_of_its_element": {"Y 4d": 0.67, "Ni 3d": 0.31, "In 5s": 0.024, "In 5p": 0.26}}, "structure": {"cell": {"a": 4.311, "b": 10.466, "c": 7.301}, "sites": [["Y", "4c", 0, 0.0674, 0.25], ["Ni", "4c", 0, 0.7875, 0.25], ["In", "8f", 0, 0.3553, 0.0496]], "relaxed_in": "r²SCAN", "starting_structure": "a measured one from the Crystallography Open Database"}, "ground_state": {"method": "r²SCAN", "program": "our DFT code", "energy_above_hull_meV_per_atom": 0, "magnetic_order": "none"}, "notes_on_the_results": {"notes": ["Within 1.5 eV of the Fermi level the density of states, per eV and atom and averaged over about 0.1 eV, is highest (2.37) at the lower end of that range. Within 1.5 eV of the Fermi level it is lowest (0.27) at +0.45 eV."]}, "run_times": {"this_property": ["Our DFT code, r²SCAN single point with density of states (8 atoms, 405 k-points, 2,601-point k-mesh for the density of states): 39 s on 16 vCPUs (Intel Xeon)."]}}